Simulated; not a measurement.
{"material": "amorphous Fe₈₂Si₈P₅Zr₅", "nominal_atomic_percent": {"Fe": 82.0, "P": 5.0, "Si": 8.0, "Zr": 5.0}, "how_its_cells_were_made": "The learned potential PET-OMat-S 1.0 cooled 4 melts of about 100 atoms (starting temperature 1600 to 1800 K) at 17 to 20 K/ps, with its pressure corrected to DFT's, to 45% of their starting temperature, and then to 300 K in a few ps. VASP, in r²SCAN at one k-point, with collinear spin from a ferromagnetic start, then relaxed each glass's atoms and volume at 0 K. So fast a quench leaves more disorder than a real glass has, and the composition may really crystallise or unmix.", "cell": "Number 3 of 4. One cell's values scatter about the glass's.", "atoms_in_the_cell": {"Fe": 80, "P": 4, "Si": 8, "Zr": 5}, "structure": {"method": "A learned potential's quench, relaxed in r²SCAN by VASP.", "cubic_cell_side_angstrom": 10.679, "positions_angstrom": {"Fe": [[1.03, 4.74, 5.2], [6.11, 1.16, 3.16], [10.33, 7.46, 2.17], [6.11, 8.05, 10.48], [3.54, 5.22, 9.69], [1.66, 2.46, 5.97], [1.24, 7.05, 4.0], [9.39, 5.35, 9.31], [8.69, 2.53, 8.52], [6.68, 2.75, 6.75], [9.81, 6.13, 6.31], [0.82, 10.4, 9.16], [1.81, 8.89, 2.43], [4.37, 7.76, 6.6], [1.3, 4.88, 2.71], [2.41, 0.96, 7.81], [8.72, 9.28, 6.32], [8.64, 0.97, 6.38], [3.75, 1.69, 3.96], [10.37, 9.5, 3.76], [3.33, 4.06, 4.23], [6.83, 0.52, 7.89], [3.62, 4.91, 1.62], [8.59, 3.06, 0.45], [3.19, 10.48, 9.79], [1.66, 8.51, 10.35], [2.17, 8.9, 5.02], [0.21, 1.84, 7.91], [3.67, 7.17, 2.81], [5.0, 3.95, 8.26], [7.47, 4.69, 7.9], [10.63, 3.46, 9.73], [1.69, 0.39, 3.65], [6.52, 2.54, 9.41], [7.96, 6.14, 2.54], [6.4, 8.74, 8.21], [6.44, 10.02, 1.54], [5.96, 7.24, 4.55], [9.64, 3.49, 3.34], [9.8, 5.01, 1.25], [3.93, 9.07, 1.01], [10.07, 9.41, 0.57], [4.18, 2.92, 10.59], [1.62, 6.82, 6.62], [10.29, 1.44, 4.7], [3.03, 4.91, 6.88], [1.87, 6.66, 1.22], [6.39, 9.21, 5.96], [4.93, 3.12, 2.27], [6.05, 7.56, 2.14], [7.85, 2.15, 4.55], [2.15, 9.05, 7.63], [9.22, 10.63, 8.49], [0.45, 10.53, 6.44], [2.61, 2.63, 1.93], [2.48, 3.33, 8.55], [5.29, 5.13, 6.06], [8.4, 7.32, 0.47], [7.33, 3.53, 2.56], [5.47, 5.3, 3.27], [7.63, 10.2, 4.21], [1.4, 0.11, 1.1], [4.5, 10.15, 7.41], [1.54, 6.26, 8.97], [9.45, 3.33, 6.3], [1.91, 1.85, 10.25], [3.96, 8.26, 9.12], [3.43, 6.32, 4.93], [0.27, 2.66, 1.49], [5.32, 6.35, 8.38], [1.75, 4.3, 0.25], [10.18, 1.2, 10.4], [5.69, 0.86, 5.57], [5.57, 10.55, 9.99], [8.61, 7.64, 4.57], [7.19, 7.0, 6.69], [4.06, 2.57, 6.38], [0.53, 4.54, 7.58], [4.11, 0.73, 1.52], [7.9, 0.79, 10.35]], "P": [[10.63, 6.8, 10.65], [0.05, 8.28, 5.83], [7.91, 9.33, 9.95], [1.26, 2.78, 3.72]], "Si": [[6.34, 1.85, 0.95], [8.3, 8.7, 2.44], [5.61, 3.14, 4.55], [9.97, 5.76, 3.79], [4.23, 6.86, 0.45], [4.55, 1.59, 8.55], [2.99, 0.31, 5.71], [7.53, 6.75, 9.04]], "Zr": [[8.92, 0.88, 2.25], [7.69, 4.9, 4.99], [6.37, 4.94, 0.23], [10.0, 8.08, 8.45], [4.55, 9.61, 3.81]]}}, "density": {"method": "The volume that VASP's r²SCAN gave after the learned potential's quench.", "known_error": "Against 31 measured amorphous metals it was 3% high on average, and its root-mean-square error in a change was 9%.", "g_per_cm3": 7.19}}